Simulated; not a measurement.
{"formula": "MgTi14O25", "space_group": "C2/c", "property": "orbital make-up of the electronic states", "method": {"name": "r²SCAN+U (U = 1.4 eV on Ti), with Löwdin's projections of the states", "program": "our DFT code", "known_error": "In our tests on eleven compounds of Cr to Ni, VASP's U, which acts on other orbitals than our DFT code's, gave the d states 1 to 9 points more of the valence edge, in one made the lowest empty state another band's, and moved the d states' centre up by up to 0.4 eV and the anion's p down by up to 0.6 in the five where those were compared, while another choice of orbitals often changes a share by 10 to 60% of itself."}, "notes": ["Our DFT code projects the states on free atoms' orbitals, made orthogonal by Löwdin's method, and our own script averages over energy, so counts and shares are approximate.", "A shell's centre is the mean energy of the middle 80% of its filled states, over all its element's atoms, and its marks are the means around their 10% and 90% points. Its count includes its share of the bonds, so a formally empty shell has one too.", "What a shell has below the lowest energy that is counted, as in the 2s bands of N, O and F, is left out, so its count can be short.", "Energies are from the valence-band top, and states are counted down to −12 eV. A shell may have gaps between its marks, so its centre is a mean and needn't be a level. Weight in a distant band can pull a mark far out, and the centre too.", "The U lowers the filled states of the shell that it acts on and raises the empty ones, so these figures depend on its size.", "The shares of the highest filled and the lowest empty state are means over any states that are degenerate with them. Those within 0.3 eV can differ, since a flatter band nearby can outweigh that state.", "The rest of the states lies in shells that aren't named, such as most elements' outer s, or in no orbital, as between the atoms. Most metals' empty p shells aren't projected on, so their neighbours' counts and shares take in part of that weight.", "The remaining notes are on the crystal's structure and ground state.", "r²SCAN+U can choose the wrong magnetic order, or give one to a crystal that really has none.", "A U can give moments to a compound with one d electron that really has none, as it does the metal SrVO₃, and VO₂, whose ions really pair."], "caution": "The crystal's structure or ground state is in some doubt; see the notes after the results.", "structure": {"cell": {"a": 19.001, "b": 9.856, "c": 12.589, "beta": 127.11}, "sites": [["Mg", "4e", 0, 0.1901, 0.25], ["Ti", "8f", 0.0238, 0.3626, 0.0614], ["Ti", "8f", 0.0765, 0.1348, 0.9388], ["Ti", "8f", 0.0972, 0.3061, 0.7444], ["Ti", "8f", 0.1252, 0.1358, 0.5624], ["Ti", "8f", 0.1712, 0.3649, 0.4317], ["Ti", "8f", 0.2, 0.1946, 0.2544], ["Ti", "8f", 0.2252, 0.3638, 0.0644], ["O", "4e", 0, 0.7804, 0.25], ["O", "8f", 0.0283, 0.1767, 0.5708], ["O", "8f", 0.0469, 0.4485, 0.6219], ["O", "8f", 0.0578, 0.0443, 0.39], ["O", "8f", 0.0767, 0.3068, 0.4403], ["O", "8f", 0.1028, 0.2706, 0.2586], ["O", "8f", 0.1255, 0.3032, 0.0701], ["O", "8f", 0.1485, 0.0449, 0.1173], ["O", "8f", 0.1507, 0.4586, 0.8828], ["O", "8f", 0.1702, 0.192, 0.9323], ["O", "8f", 0.1989, 0.2256, 0.7458], ["O", "8f", 0.2277, 0.1858, 0.5682], ["O", "8f", 0.2457, 0.4495, 0.6136]], "relaxed_in": "r²SCAN+U (U = 1.4 eV on Ti)", "starting_structure": "a calculated one from the Materials Project"}, "values": {"filled_shells": {"Ti 3d": {"electrons_per_atom": 2.0, "centre_eV": -4.71, "lower_mark_eV": -7.1, "upper_mark_eV": -0.2}, "O 2p": {"electrons_per_atom": 5.0, "centre_eV": -5.33, "lower_mark_eV": -7.1, "upper_mark_eV": -3.8}}, "shares_within_0.3_eV_of_the_valence_band_top_percent": {"Ti 3d": 86, "O 2p": 12, "the rest": 2}, "shares_within_0.3_eV_of_the_conduction_band_bottom_percent": {"Ti 3d": 91, "O 2p": 7, "the rest": 1}, "shares_of_the_highest_filled_state_percent": {"Ti 3d": 85, "O 2p": 14, "the rest": 2}, "shares_of_the_lowest_empty_state_percent": {"Ti 3d": 92, "O 2p": 7, "the rest": 1}}, "ground_state": {"method": "r²SCAN+U", "program": "our DFT code", "energy_above_hull_meV_per_atom": 3, "magnetic_order": "antiferromagnetic", "kind_of_order_is_decided_in_this_method": false}, "notes_on_the_results": {"notes": ["The remaining notes are on the crystal's structure and ground state.", "The magnetic order is undecided, since the lowest states are too close to rank with confidence.", "The electrons with a U may settle in several states, and this is the lowest that a search found in this cell."]}, "run_times": {"this_property": ["Our DFT code, r²SCAN+U single point with density of states (80 atoms, 4×4×4 k-mesh, 7×7×7 k-mesh for the density of states, spin-polarised): 31 min on 32 vCPUs (AMD EPYC)."]}}